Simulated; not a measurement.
{"formula": "Bi6SnSe10", "space_group": "R-3m", "property": "refractive index and optical absorption", "method": {"name": "r²SCAN with spin–orbit coupling, by independent particles, with the shift that would give HSE06's gap without the coupling, and without excitons, local fields or phonons", "program": "dft"}, "notes": ["Optical spectrum by independent particles, in the DFT code with r²SCAN and spin–orbit coupling, on the structure that r²SCAN+rVV10 relaxed, without excitons, local fields or phonons. Each transition is smeared by 0.1 eV, which limits how well an onset is placed.", "The remaining notes are on the crystal's structure and ground state.", "Without spin–orbit coupling, the gap in r²SCAN+rVV10 of a compound of Pb, Bi or Po can be far wider than the real one, as it is in PbTe and Bi₂Te₃.", "With spin–orbit coupling a gap in r²SCAN+rVV10 is usually too narrow, so it needn't be nearer the real one than the gap without."], "caution": "Some of these results are doubtful; see the notes after them.", "structure": {"cell": {"a": 4.154, "c": 98.286}, "sites": [["Bi", "6c", 0, 0, 0.2359], ["Bi", "6c", 0, 0, 0.2956], ["Bi", "6c", 0, 0, 0.4701], ["Sn", "3a", 0, 0, 0], ["Se", "6c", 0, 0, 0.0534], ["Se", "6c", 0, 0, 0.1171], ["Se", "6c", 0, 0, 0.1808], ["Se", "6c", 0, 0, 0.3512], ["Se", "6c", 0, 0, 0.415]], "relaxed_in": "r²SCAN+rVV10", "starting_structure": "a guess, made by putting other elements into another crystal's structure, and relaxing or resizing it with learned potentials"}, "values": {"refractive_index_at_589_nm": null, "onset_of_direct_absorption_at_1_per_μm_eV": null}, "ground_state": {"method": "r²SCAN+rVV10", "program": "dft", "energy_above_hull_meV_per_atom": 4, "magnetic_order": "none"}, "notes_on_the_results": {"notes": ["Since the unshifted direct gap with the coupling is so narrow, none of the figures in these notes is given as a value.", "Every transition is moved up by 0.16 eV, which without the coupling would make the least direct gap 0.74 eV, as in HSE06. The coupling narrows r²SCAN's least direct gap by 0.57 eV, to 0.01 eV, which the shift makes 0.17 eV. The band gap is taken as 0.17 eV too, since the change in r²SCAN's would leave the one in HSE06 at 0.17 eV, above that direct gap.", "Averaged over polarisations, absorption reaches 1 per μm (10⁴ cm⁻¹) at 0.17 eV, which is at the band gap of 0.17 eV, and 10 per μm at 0.17 eV. At 589 nm (2.10 eV) it is 58 per μm.", "All polarisations reach 1 per μm together, at 0.17 eV.", "Up to 7 eV, the mean ε₂, smoothed by 0.1 eV, has a peak of 28 at 2.6 eV.", "With the ions held, the mean permittivity is 232.14 in the static limit, for a long-wave index of 15.24 and a birefringence of 3.522. At 589 nm the mean refractive index is 5.13 (5.12 across c and 5.17 along c), with a birefringence of 0.041. That photon's energy lies above the direct gap, so the index there is the real part of a complex one, and can change fast with the wavelength. The mean index doesn't rise from 656 nm to 486, where it is 5.11 and 4.39, so it has no Abbe number.", "Sunlight (AM1.5G) offers 69.0 mA/cm² above the band gap of 0.17 eV, of which a film 500 nm thick on a mirror, with no reflection at its front, absorbs 68.8. With only the radiative loss of a perfect absorber with that gap, the film's efficiency would be 0.8%.", "Without the coupling, by the same functional and shift, absorption would reach 1 per μm at 1.15 eV, which is 0.41 eV above its band gap of 0.74 eV; the spread between polarisations would be 0.14 eV; at 589 nm the absorption would be 29 per μm and the index 5.59; the film's efficiency would be 19.0%.", "Local fields would lower the index and the absorption most for light polarised perpendicular to its layers. The shift exceeds the unshifted direct gap with the coupling, so the strength of the absorption near the edge is uncertain. With the coupling the unshifted direct gap is under 0.15 eV. In this sum one k-point at so narrow a gap stands for its whole cell of the mesh, or is missed, so the absorption near the edge and the permittivity can be out several times over."], "on_the_method": {"known_error": "Our tests don't cover a spectrum that fails its checks."}}, "run_times": {"this_property": ["r²SCAN single point, 2 runs (17 atoms): 14 s (49 k-points) and 15 s (100 k-points) on 4 vCPUs (AMD EPYC).", "r²SCAN single point with band energies (17 atoms, 64 k-points, bands at 41 k-points): 14 s on 16 vCPUs (AMD EPYC).", "r²SCAN single point with band energies (17 atoms, 64 k-points, bands at 3 k-points): 17 s on 4 vCPUs (AMD EPYC).", "HSE06 single point with band energies (17 atoms, 49 k-points, bands at 5 k-points): 51 s on 32 vCPUs (AMD EPYC).", "r²SCAN+SOC single point with band energies (17 atoms, 49 k-points, with a search for the band edges over many further k-points): 49 s on 16 vCPUs (Intel Xeon).", "r²SCAN+SOC ground state and band symmetries (17 atoms, 6×6×6 k-mesh): 5.1 min on 16 vCPUs (AMD EPYC).", "r²SCAN+SOC single point with independent-particle optics (17 atoms, 121 k-points, 968-point k-mesh for the optics, 438 bands): 7.5 min on 16 vCPUs (AMD EPYC).", "r²SCAN single point with independent-particle optics (17 atoms, 121 k-points, 968-point k-mesh for the optics, 219 bands): 87 s on 16 vCPUs (AMD EPYC).", "r²SCAN single point with independent-particle optics (17 atoms, 100 k-points, 219 bands, k·p interpolation between the k-points): 74 s on 4 vCPUs (AMD EPYC).", "Together these used 4.6 vCPU-hours."]}}